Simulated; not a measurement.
{"formula": "CaGeO3", "space_group": "Pnma", "property": "point defect", "of": {"defect": "Al on Ge's site"}, "method": {"name": "r²SCAN supercell at one k-point, searched from several starting structures in PBEsol, relaxed in VASP, given its energies by single points in our DFT code, corrected for its size, and set against HSE06's band edges", "program": "VASP 6.6.1 for the supercells' structures, with our DFT code for their energies, our DFT code for the band edges and the permittivity, and pydefect 0.10.1 for the correction", "known_error": "Twenty-four acceptors' levels were 0.26 eV from measured ones on average, and mostly too deep, and localised holes were up to 0.8 eV too deep; formation energies were 0.5 eV off for Schottky and Frenkel pairs, nearly all in halides, and a like calculation of neutral oxygen vacancies was 0.8 eV off. All those tests but the oxygen vacancies' had VASP's energies for the supercells, and not our DFT code's. The cells weren't relaxed again in our DFT code, which would usually change the energies only slightly. A capture's relaxation and emission peak are more sensitive to that."}, "notes": ["Charges from +3 to −1 were calculated, in a supercell of 80 atoms whose images lie 10.5 Å apart. There, at one mean-value k-point, away from Γ, VASP relaxed 17 defect structures with PBEsol, and then, with r²SCAN, the best at each charge that the defect held. A relaxation stops, often at its first step in the second functional, once it is predicted to gain under 4 meV more in the first or 8 meV in the second, and that gain is counted. One that runs out of steps may have up to 50 meV left. The size correction (after Kumagai and Oba) uses a static permittivity of 17.1 to 19.0 by axis.", "The remaining notes are on the crystal's structure and ground state.", "A real form can lie above another if it is made at high pressure or temperature. DFT can also misrank two forms, as r²SCAN puts rutile above anatase, and hcp Co above bcc.", "The gap in r²SCAN is typically 20 to 30% too narrow, by our tests."], "caution": "Some of these results are doubtful; see the notes after them.", "values": {"host_band_gap_eV": 3.88, "stable_charges": null, "transition_levels": [{"charges": "+1/0", "above_valence_band_eV": null, "below_conduction_band_eV": null}, {"charges": "0/-1", "above_valence_band_eV": null, "below_conduction_band_eV": null}], "formation_energy_with_fermi_level_at_valence_band_top_eV": {"+1": null, "0": 1.88, "-1": 2.73}, "formation_energy_with_fermi_level_in_mid_gap_eV": 0.79, "growth_for_these_energies": {"favours_the_defect": "most", "chemical_potentials_from_elements_at_0_K_eV": {"Al": -7.21, "Ge": -3.44}, "in_equilibrium_with": ["the phases into which the crystal would decompose, in its place", "O₂ gas at 1000 K and 1 bar", "solid CaGe₂O₅ from the Materials Project", "solid Ca₂GeO₄ from the Materials Project", "solid Ca₃Al₂Ge₃O₁₂ from the Materials Project"]}, "unpaired_electrons": {"+1": null, "0": 1, "-1": 0}, "capture_of_a_carrier": {"charge_before": 0, "captures": "electron", "zero_phonon_line_eV": 3.03, "relaxation_energy_eV": 0.96, "mean_phonon_energy_meV": 65, "huang_rhys_factor": 14.7, "classical_barrier_to_nonradiative_capture_eV": 1.12, "emission_peak_if_radiative_eV": 2.07, "emission_width_at_300_K_eV": 0.64}}, "structure": {"cell": {"a": 5.285, "b": 7.449, "c": 5.261}, "sites": [["Ca", "4c", 0.035, 0.25, 0.493], ["Ge", "4a", 0, 0, 0], ["O", "4c", 0.4882, 0.25, 0.5676], ["O", "8d", 0.2145, 0.5351, 0.7136]], "relaxed_in": "r²SCAN", "starting_structure": "a calculated one from the Materials Project"}, "ground_state": {"method": "r²SCAN", "program": "our DFT code", "energy_above_hull_meV_per_atom": 65, "magnetic_order": "none"}, "notes_on_the_results": {"notes": ["Aligned by the mean electrostatic potential, HSE06's valence-band top lies 0.83 eV below r²SCAN's, and its conduction-band bottom 0.21 eV above r²SCAN's, whose gap is 2.85 eV with the supercell's settings. Unless it is said below, a deep level stays put while those edges move, so its depth changes by that edge's shift.", "The formation energies and levels are from single points in our DFT code with r²SCAN, at the same k-point, on the structures that VASP relaxed: the perfect cell's and the defect's at charges of +3, +2, +1, 0 and −1, and also as the trapped hole distorts it. The elements' energies are our DFT code's too, as the chemical potentials are. The structures, the spins, the orbitals that decide which states count and the relaxation that follows a capture are VASP's. So are r²SCAN's own gap and band edges above, and the energy by which the perfect crystal traps a carrier, which therefore compares only roughly with the energies here.", "The level (+1/0) isn't settled, since if the localised hole comes out too deep, it comes out too near the valence band. At the level (0/−1) the hole is localised on a single O (one with 1 Al, 4 Ca and 1 Ge neighbours). Its energy is taken from the orbital that it empties, in the distorted cell with that orbital filled, since r²SCAN would spread it out, and moves with the valence-band top from r²SCAN to HSE06.", "At a charge of −1, it has 6 O at 1.91 Å, where Ge had 6 O at 1.90 Å. At a charge of +1, it has 6 O at 1.77 to 1.99 Å, where Ge had 6 O at 1.90 Å, and lies 0.3 Å off the site, and one O atom has moved 1.0 Å off its site, and two O have formed a bond of 1.53 Å. At a charge of 0 the defect has the localised hole. 59% of its orbital is on one O, with 24% in all on three more O nearby. The first O's bond to Ge, of 1.86 Å, lengthens by 0.10 Å, its bond to Al, of 1.90 Å, lengthens by 0.04 Å, and its 4 bonds to Ca, of 2.32 to 2.86 Å, change by between −0.01 and +0.13 Å.", "These energies put the crystal 56 meV per atom above its competing phases of other formulas, so it is taken as level with them, which narrows the chemical potentials' range or fixes them.", "At a charge of 0 the defect can capture an electron from the conduction-band bottom, which frees 3.03 eV. The atoms then move, by 1.5 amu^½ Å in mass-weighted distance, and give 0.96 eV to phonons, so the emission peaks at 2.07 eV. Of that relaxation, 0.38 eV is the correction for the cell's size, mostly for the ions' polarisation beyond it. The motion and its forces are only those within the cell. By the forces that set off that motion, the phonons' mean energy is 65 meV, and so the Huang–Rhys factor is 15. That makes the band 0.59 eV wide at half its height in the cold, and 0.64 eV at 300 K. The two states' parabolas cross 1.1 eV up, which is the classical barrier to capture without light. Any error in HSE06's gap passes into these energies. Stiff modes rule the phonons' mean energy, so the Huang–Rhys factor is a lower bound. In our tests in GaN, this method's emission peaks were 0.15 to 0.9 eV too low.", "By this method a hole also traps itself in the perfect crystal, by 0.39 eV, so no more than the rest of its depth binds it to the defect.", "O₂ is taken as no richer than at 1000 K and 1 bar, and all else is at 0 K. With the Fermi level less than 1.15 eV below the conduction-band bottom its energy is below zero, so it would form until it had pushed the Fermi level back. No growth is in equilibrium with so unstable a crystal. Its own atoms' chemical potentials are on average 0.06 eV higher than those that are used, and one element's may be many times that, which would shift the formation energies, but not the levels.", "The charge 0 is stable by only 0.29 eV, which is within this method's error, so it may not be stable at all. This Al has no valence electron left to give once the defect's charge is −1, so at +1 the further holes are on the host's atoms. Only the nearest neighbours are listed, so longer bonds may be left out. HSE06 often makes so wide a gap too narrow, by a few tenths of an eV or, in the widest, by over 2 eV, so levels may lie further from one edge or both than is given, and one just inside the true gap may be missed. The edges' error also passes into the formation energies of charged states, and of those with a shallow or localised carrier.", "With two or more holes, this defect may have a lower structure than the search found, since two O atoms can then bond, and not every pair was tried. So the values that this is likeliest to change aren't given, and the others are for the structures that were found.", "The remaining notes are on the crystal's structure and ground state.", "The crystal lies 65 meV per atom above another structure of this formula, one from the Materials Project in space group I4_1/a."]}, "run_times": {"this_property": ["Our DFT code, r²SCAN single point, 8 runs: from 9 s (20 atoms, 54 k-points) to 68 s (80 atoms, 1 k-point, spin-polarised) on 4 vCPUs, summing to 5.4 min.", "Our DFT code, HSE06 single point (20 atoms, 54 k-points): 46 s on 16 vCPUs (AMD EPYC).", "Our DFT code, r²SCAN single point with band energies, 2 runs (20 atoms, 96 k-points): 15 s (bands at 4 k-points) and 27 s (bands at 14 k-points) on 4 vCPUs.", "Our DFT code, r²SCAN DFPT Γ-point phonons, permittivity and Born charges with their ground state (20 atoms, 72 k-points, further k-points of its own for the field's response): 61 s on 16 vCPUs (AMD EPYC).", "pydefect, finite-size charge corrections, 23 runs: 2 to 3 s each on 4 vCPUs, summing to 54 s.", "Its runs, timed or not, include those on the perfect crystal, and any on an element, but not those behind its hull of competing phases."]}}